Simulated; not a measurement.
{"formula": "Sr5Cr5O14", "space_group": "R-3m", "property": "electric field gradients and quadrupole couplings", "method": {"name": "r²SCAN+U (U = 1 eV on Cr)", "program": "dft", "known_error": "In our tests on 74 crystals, none a known magnet or with a U, 83 quadrupole couplings lay typically 10% from the measured ones, but small ones can be far off, and in four salts with nearly degenerate d orbitals Fe's Mössbauer splittings were mostly 1.6 to 3 times too large."}, "notes": ["The gradients are for atoms at rest. Vzz is the tensor's principal value of largest size. A coupling is the size of eQVzz/h, for the isotope's tabulated quadrupole moment Q (Stone, IAEA, INDC(NDS)-0833, 2021). A site's number counts its element's sites in the structure's order.", "The gradients are those of the magnetic state, whose order, uneven filling of the orbitals or slight distortion can give a site a gradient or an asymmetry that the structure's symmetry forbids. Where it makes a site's atoms differ, the largest is given. An NQR line leaves out the hyperfine field of that order, which would split it.", "The remaining notes are on the crystal's structure and ground state.", "r²SCAN+U can choose the wrong magnetic order, or give one to a crystal that really has none."], "caution": "The crystal's structure or ground state is in some doubt; see the notes after the results.", "structure": {"cell": {"a": 5.503, "c": 34.543}, "sites": [["Sr", "3a", 0, 0, 0], ["Sr", "6c", 0, 0, 0.1929], ["Sr", "6c", 0, 0, 0.4098], ["Cr", "3b", 0, 0, 0.5], ["Cr", "6c", 0, 0, 0.1015], ["Cr", "6c", 0, 0, 0.2901], ["O", "6c", 0, 0, 0.3389], ["O", "18h", 0.1643, 0.8357, 0.9369], ["O", "18h", 0.1663, 0.8337, 0.133]], "relaxed_in": "r²SCAN+U (U = 1 eV on Cr)", "starting_structure": "a calculated one from the Materials Cloud three-dimensional crystals database, as copied in the data set Massive Atomic Diversity"}, "values": {"sites": {"Sr1": {"Vzz_1e21_V_per_m2": -10.2, "asymmetry": 0.0, "isotope": "87Sr", "quadrupole_coupling_size_MHz": 75.2, "highest_NQR_line_MHz": 12.5}, "Sr2": {"Vzz_1e21_V_per_m2": 3.8, "asymmetry": 0.0, "isotope": "87Sr", "quadrupole_coupling_size_MHz": 28.0, "highest_NQR_line_MHz": 4.67}, "Sr3": {"Vzz_1e21_V_per_m2": -8.83, "asymmetry": 0.0, "isotope": "87Sr", "quadrupole_coupling_size_MHz": 65.1, "highest_NQR_line_MHz": 10.9}, "Cr1": {"Vzz_1e21_V_per_m2": -0.48, "asymmetry": 0.0, "isotope": "53Cr", "quadrupole_coupling_size_MHz": 1.75, "highest_NQR_line_MHz": 0.875}, "Cr2": {"Vzz_1e21_V_per_m2": -0.65, "asymmetry": 0.0, "isotope": "53Cr", "quadrupole_coupling_size_MHz": 2.35, "highest_NQR_line_MHz": 1.17}, "Cr3": {"Vzz_1e21_V_per_m2": 0.24, "asymmetry": 0.0, "isotope": "53Cr", "quadrupole_coupling_size_MHz": 0.858, "highest_NQR_line_MHz": 0.429}, "O1": {"Vzz_1e21_V_per_m2": 2.62, "asymmetry": 0.0, "Vzz_axis": "along c (towards a neighbouring Cr)", "isotope": "17O", "quadrupole_coupling_size_MHz": 1.62, "highest_NQR_line_MHz": 0.487}, "O2": {"Vzz_1e21_V_per_m2": 5.02, "asymmetry": 0.21, "Vzz_axis": "towards a neighbouring Cr", "isotope": "17O", "quadrupole_coupling_size_MHz": 3.11, "highest_NQR_line_MHz": 0.924}, "O3": {"Vzz_1e21_V_per_m2": 6.95, "asymmetry": 0.12, "Vzz_axis": "towards a neighbouring Cr", "isotope": "17O", "quadrupole_coupling_size_MHz": 4.3, "highest_NQR_line_MHz": 1.29}}}, "ground_state": {"method": "r²SCAN+U", "program": "dft", "energy_above_hull_meV_per_atom": 19, "magnetic_order": "ferrimagnetic", "kind_of_order_is_decided_in_this_method": false}, "notes_on_the_results": {"notes": ["By Löwdin's projections, O1's p orbital along the axis of Vzz holds 1.53 electrons, and the two across it 1.66 each on average; O2's p orbital along the axis of Vzz holds 1.55 electrons, and the two across it 1.70 each on average; O3's p orbital along the axis of Vzz holds 1.56 electrons, and the two across it 1.73 each on average. These counts move charge from anions to cations, so they compare only between sites with like neighbours, and to about 0.03 electron. In our tests an imbalance of under 0.2 electron followed the gradient poorly.", "At Sr1, Sr2, Sr3, Cr1, Cr2 and Cr3, a coarser mesh of k-points may change the gradient by up to a quarter, or by 0.04 × 10²¹ V/m² where it is small.", "The remaining notes are on the crystal's structure and ground state.", "The electrons with a U may settle in several states, and this is the lowest that a search found in this cell.", "The ground state's Fermi level lies about 0.1 eV below a gap of about 1.8 eV, with 1 hole between them for every 24 atoms. A functional without exact exchange, or a high symmetry, can spread out a carrier that the real crystal traps.", "The crystal comes out as a metal with its U, which suits insulators: a U favours moments, and an order of charges or orbitals that would open a gap can be missed."]}, "run_times": {"this_property": ["r²SCAN+U single point with electric field gradients, 2 runs (24 atoms, spin-polarised): 82 s (722 k-points) and 86 s (392 k-points) on 16 vCPUs.", "r²SCAN+U single point (24 atoms, 392 k-points, spin-polarised): 57 s on 16 vCPUs (AMD EPYC).", "Together these used 60 vCPU-minutes."]}}